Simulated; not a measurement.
{"material": "amorphous SiO₂/largely crystalline HfO₂ with an oxide layer of 50% Nb and 50% Sc, at 10.9×10¹⁴ cations/cm²", "family": "thinner and thicker dipole layers between amorphous silica and largely crystalline hafnia", "design": {"dopant": "Nb", "codopant": "Sc", "share": 50, "cations": 12}, "added_cations_1e14_per_cm2": {"Nb": 5.44, "Sc": 5.44}, "method": "Learned potentials made this structure. NEP89 quenched the two films, and PET-MAD relaxed them, and then, with every mass set to 25 u, melted the middle of the stack at 5000 K, held it at 3200 K for 4.5 ps, cooled it to 1400 K in 9 ps and then to 100 K, and relaxed it. r²SCAN at 500 eV (PAW, Γ point, dipole correction) then relaxed it for up to 12 steps, towards 0.12 eV/Å. Atoms tagged 0 stayed where the potentials put them, and those tagged 2 moved as one body. The undoped stacks' and crystalline oxides' values were calculated beforehand in the DFT code, with the same PAW files. A threshold shift is the vacuum step of a blank, which is the same stack with a layer of HfO₂, less this stack's. The blank's layer has as many cations as this one. What HSE06 adds to the blank is taken from a blank with eight. No cell was tested for whether bonds still join the silica to the hafnia.", "check_against_measurements": "At this dose the method failed its check. With La, Al and Y, mean shifts from the blank were 0.37 V off, where predicting no shift gives 0.29, though the three came out in the measured order. From the stack with no layer, which wasn't the check's zero, they were 0.20 V off. The measured values were interpolated or scaled from other doses, and the other elements and quantities are unchecked at this one. No measured shift was compared for Nb. Measured with Sc alone, in other stacks: −0.05 V for a whole film of its oxide, with fixed charge taken out (Adachi et al., ECS Transactions 11(4), 157, 2007).", "limits": "There is no silicon channel, gate metal or fixed charge, and the layer was put at the interface by hand. The potentials have no explicit long-range electrostatics. PET-MAD's energies favour large dipoles more than r²SCAN's do, so it probably exaggerates differences between layers. The slab's free faces can set its gap. The melt's height is fixed by an assumed volume for each oxide, which the added thickness mostly repeats.", "note": "This is one small glass. Its step scatters from glass to glass by 0.6 to 1.2 V, depending on the layer, so only the mean of many is a prediction. A state's shares are as the DFT code divides it among the atoms, and another division would give other shares.", "zero_of_the_shifts": "The blank only adds HfO₂ to HfO₂, which should shift nothing, yet its vacuum step lies 0.41 ± 0.05 V from that of the stack with no layer, for an unknown cause. So the zero of these shifts is unsure by about that much, and those from the blank were mostly more negative than the measured ones. This layer's mean shift is negative from the blank and positive from the stack with no layer, so the calculation doesn't show which way it moves a threshold.", "threshold_shift_of_all_cells_V": {"mean": -0.199, "standard_error": 0.065, "cells": 128, "mean_from_the_stack_with_no_layer": 0.211}, "r2SCAN": {"vacuum_step_hafnia_less_silica_eV": -0.854, "slab_gap_eV": 3.233, "highest_filled_state_shares": {"Si": 0.0, "O": 0.96, "Hf": 0.04, "Sc": 0.0, "Nb": 0.0}, "lowest_empty_state_shares": {"Si": 0.0, "O": 0.3, "Hf": 0.03, "Sc": 0.03, "Nb": 0.63}, "threshold_shift_V": -0.943, "largest_force_left_eV_per_angstrom": 0.088, "dopants": {"Nb": {"effective_coordination_number": 4.71, "oxygen_bond_angstrom": 1.929, "share_of_its_oxygens_on_Si": 0.23, "share_of_its_oxygens_on_Hf": 0.5}, "Sc": {"effective_coordination_number": 4.86, "oxygen_bond_angstrom": 2.083, "share_of_its_oxygens_on_Si": 0.17, "share_of_its_oxygens_on_Hf": 0.42}}, "Si_O_Si_bridges": 42, "oxygens_on_one_Si": 12, "O_O_bonds": 0}, "structure_from_the_learned_potentials": {"cell_angstrom": [10.5, 10.5, 31.0], "elements": "Si O Si O O O O Si Si Si O Si Si O O O O O Si O O O Si Si O O Si O O Si Si O Si O O O O O Si O O Si O O O O O Si Si O O O O Si Si O O O O O O Si Si O O O O Si O Si O O O Hf Hf O Hf Hf O Hf Hf O O O O O O O O O Hf Hf Hf O O O O O O O Hf Hf Hf Hf O O O O Hf O O O Hf O O Hf O O O O O Hf O O O O O Hf O O O O Hf O Hf Hf Hf Hf O O O O O Hf Sc Sc Sc O O O O O O O O O O O O Nb O Nb O O O O O O O O O O Nb Nb O Nb Sc Nb Sc Sc", "tags": "111110010000110110011101010101100001001110000101001011000001110010111011222111211211211111222111121211121212111112122212112122121112111112111221111111111111111111111111111111111111", "positions_angstrom": [[6.414, 6.908, 9.783], [7.955, 9.799, 12.445], [0.995, 3.565, 10.72], [3.338, 1.034, 12.417], [7.291, 0.333, 10.013], [4.228, 0.771, 6.132], [3.615, 0.023, 8.487], [10.005, 5.932, 10.126], [8.544, 1.323, 6.248], [1.654, 8.799, 6.752], [7.317, 7.693, 6.229], [6.32, 3.353, 6.284], [7.736, 4.496, 10.806], [7.046, 3.155, 10.267], [10.498, 6.438, 8.673], [6.71, 5.759, 10.892], [8.921, 4.799, 9.738], [3.289, 8.769, 6.583], [4.272, 9.977, 7.102], [6.783, 8.331, 10.468], [3.232, 3.202, 17.582], [6.842, 1.456, 14.926], [1.027, 1.058, 5.963], [5.718, 2.961, 9.348], [3.034, 5.487, 8.149], [4.827, 1.938, 10.279], [7.544, 6.204, 6.872], [9.44, 6.879, 11.311], [8.376, 9.32, 8.112], [4.795, 1.342, 11.8], [5.758, 2.649, 14.478], [3.107, 3.1, 7.258], [0.102, 6.146, 7.094], [7.594, 2.522, 5.7], [7.888, 10.376, 5.832], [10.275, 2.483, 10.674], [9.104, 5.886, 6.565], [1.35, 9.315, 8.294], [1.917, 1.646, 12.856], [9.794, 10.464, 10.019], [0.6, 5.102, 11.088], [2.081, 4.222, 7.793], [1.308, 1.248, 7.569], [0.946, 4.78, 6.786], [2.177, 1.953, 5.185], [6.217, 9.305, 14.52], [8.712, 1.345, 7.892], [6.893, 9.774, 11.194], [7.343, 9.203, 6.832], [6.665, 4.953, 6.292], [5.463, 2.375, 12.898], [1.139, 9.95, 5.705], [5.515, 10.382, 11.794], [3.956, 5.616, 9.486], [8.544, 0.18, 9.016], [5.803, 9.532, 7.224], [6.145, 2.661, 7.763], [0.892, 7.412, 6.444], [7.179, 6.339, 8.451], [8.439, 4.421, 12.268], [1.562, 3.63, 9.22], [0.265, 0.941, 10.81], [2.012, 0.276, 8.68], [4.918, 3.121, 5.447], [3.266, 5.628, 10.929], [10.025, 1.533, 5.603], [1.739, 0.84, 10.122], [1.599, 7.816, 14.407], [4.929, 4.341, 9.315], [3.613, 2.255, 5.958], [4.851, 6.972, 9.375], [3.784, 5.069, 14.145], [2.027, 9.661, 23.966], [9.033, 7.989, 25.096], [0.294, 5.553, 23.488], [1.995, 4.459, 19.901], [9.017, 2.633, 22.864], [0.258, 0.479, 15.375], [9.042, 4.563, 23.993], [3.76, 5.437, 19.746], [5.562, 8.044, 21.41], [7.284, 6.744, 25.224], [9.039, 6.681, 16.501], [7.225, 1.094, 22.707], [5.531, 1.597, 24.67], [1.548, 4.457, 15.742], [5.55, 9.764, 20.15], [6.704, 5.79, 17.766], [8.771, 4.172, 19.664], [0.283, 3.765, 18.209], [3.774, 0.262, 24.503], [7.275, 0.261, 24.515], [5.53, 7.998, 25.09], [3.841, 9.024, 21.826], [3.793, 3.671, 22.426], [8.918, 9.587, 15.635], [2.214, 1.951, 20.786], [3.785, 9.184, 25.806], [0.712, 6.273, 18.016], [9.034, 1.593, 24.686], [0.131, 0.244, 20.762], [1.84, 2.592, 18.933], [3.879, 0.381, 20.689], [3.794, 5.556, 23.486], [5.403, 4.357, 19.945], [2.032, 1.597, 24.668], [7.275, 6.335, 21.485], [2.022, 7.09, 23.289], [7.085, 5.309, 19.715], [3.73, 1.11, 22.673], [9.005, 6.89, 19.478], [5.54, 1.682, 20.953], [2.054, 2.654, 22.843], [5.544, 4.57, 23.983], [7.638, 1.515, 18.864], [0.272, 0.259, 24.513], [5.524, 7.09, 23.284], [3.783, 6.742, 25.227], [0.737, 6.671, 13.585], [0.279, 9.179, 25.815], [8.002, 6.798, 13.917], [7.234, 0.455, 20.694], [7.273, 9.182, 25.815], [7.044, 8.563, 17.744], [2.043, 4.567, 23.985], [0.284, 6.738, 25.233], [7.298, 3.662, 22.397], [7.298, 5.554, 23.486], [0.272, 3.629, 22.394], [7.324, 8.986, 21.743], [2.072, 7.186, 15.86], [5.532, 9.662, 23.954], [3.39, 4.632, 16.051], [0.212, 8.862, 21.771], [0.036, 5.322, 19.676], [8.993, 7.905, 21.299], [5.535, 2.637, 22.823], [2.029, 7.993, 25.095], [0.251, 6.252, 21.461], [2.006, 9.91, 20.374], [0.425, 1.052, 22.661], [9.036, 7.086, 23.288], [9.027, 9.657, 23.969], [2.094, 8.089, 21.453], [7.414, 5.724, 15.774], [2.694, 5.759, 12.769], [8.537, 2.839, 15.108], [5.607, 6.986, 15.813], [3.725, 5.892, 17.715], [9.013, 1.584, 21.104], [9.292, 1.205, 14.142], [1.661, 1.095, 16.889], [5.442, 6.99, 19.633], [3.047, 7.81, 13.622], [6.708, 3.94, 14.795], [0.669, 8.914, 17.667], [8.522, 3.887, 16.912], [3.68, 0.916, 18.604], [3.917, 8.472, 17.383], [2.043, 7.723, 17.747], [9.475, 4.656, 14.613], [7.774, 10.246, 14.33], [1.866, 3.127, 12.054], [2.44, 7.293, 19.607], [9.036, 9.645, 19.995], [0.963, 9.25, 14.643], [3.762, 6.367, 21.568], [0.695, 0.669, 12.326], [1.633, 1.686, 14.42], [9.511, 1.638, 16.616], [0.108, 1.435, 19.046], [4.011, 10.425, 15.652], [9.317, 5.947, 13.117], [9.071, 2.482, 18.285], [4.468, 2.695, 15.49], [5.589, 7.474, 17.685], [10.376, 5.039, 16.514], [3.484, 1.278, 16.771], [4.463, 8.563, 15.013], [9.086, 8.219, 17.69]]}, "structure_after_r2SCAN": {"cell_angstrom": [10.5, 10.5, 31.0], "elements": "Si O Si O O O O Si Si Si O Si Si O O O O O Si O O O Si Si O O Si O O Si Si O Si O O O O O Si O O Si O O O O O Si Si O O O O Si Si O O O O O O Si Si O O O O Si O Si O O O Hf Hf O Hf Hf O Hf Hf O O O O O O O O O Hf Hf Hf O O O O O O O Hf Hf Hf Hf O O O O Hf O O O Hf O O Hf O O O O O Hf O O O O O Hf O O O O Hf O Hf Hf Hf Hf O O O O O Hf Sc Sc Sc O O O O O O O O O O O O Nb O Nb O O O O O O O O O O Nb Nb O Nb Sc Nb Sc Sc", "tags": "111110010000110110011101010101100001001110000101001011000001110010111011222111211211211111222111121211121212111112122212112122121112111112111221111111111111111111111111111111111111", "positions_angstrom": [[6.394, 6.892, 9.772], [7.866, 9.777, 12.405], [0.973, 3.586, 10.706], [3.301, 1.055, 12.372], [7.265, 0.328, 9.979], [4.228, 0.771, 6.132], [3.615, 0.023, 8.487], [9.94, 5.908, 10.079], [8.544, 1.323, 6.248], [1.654, 8.799, 6.752], [7.317, 7.693, 6.229], [6.32, 3.353, 6.284], [7.704, 4.456, 10.751], [7.006, 3.112, 10.244], [10.498, 6.438, 8.673], [6.691, 5.73, 10.861], [8.884, 4.757, 9.667], [3.289, 8.769, 6.583], [4.272, 9.977, 7.102], [6.754, 8.32, 10.436], [3.027, 3.223, 17.283], [6.755, 1.484, 14.766], [1.027, 1.058, 5.963], [5.682, 2.95, 9.322], [3.034, 5.487, 8.149], [4.755, 1.91, 10.179], [7.544, 6.204, 6.872], [9.324, 6.875, 11.207], [8.376, 9.32, 8.112], [4.737, 1.327, 11.698], [5.686, 2.678, 14.298], [3.107, 3.1, 7.258], [0.102, 6.146, 7.094], [7.594, 2.522, 5.7], [7.888, 10.376, 5.832], [10.264, 2.498, 10.652], [9.104, 5.886, 6.565], [1.35, 9.315, 8.294], [1.908, 1.687, 12.855], [9.777, 10.472, 10.037], [0.533, 5.112, 11.061], [2.081, 4.222, 7.793], [1.308, 1.248, 7.569], [0.946, 4.78, 6.786], [2.177, 1.953, 5.185], [6.086, 9.342, 14.481], [8.712, 1.345, 7.892], [6.834, 9.765, 11.141], [7.343, 9.203, 6.832], [6.665, 4.953, 6.292], [5.441, 2.391, 12.72], [1.139, 9.95, 5.705], [5.433, 10.358, 11.7], [3.941, 5.606, 9.486], [8.544, 0.18, 9.016], [5.803, 9.532, 7.224], [6.145, 2.661, 7.763], [0.892, 7.412, 6.444], [7.179, 6.339, 8.451], [8.409, 4.374, 12.197], [1.556, 3.632, 9.215], [0.254, 0.961, 10.806], [2.012, 0.276, 8.68], [4.918, 3.121, 5.447], [3.19, 5.58, 10.888], [10.025, 1.533, 5.603], [1.723, 0.839, 10.118], [1.48, 7.903, 14.167], [4.925, 4.344, 9.304], [3.613, 2.255, 5.958], [4.829, 6.962, 9.387], [3.83, 5.097, 13.96], [1.857, 9.622, 23.667], [8.863, 7.951, 24.797], [0.124, 5.514, 23.188], [1.824, 4.461, 19.619], [8.845, 2.598, 22.578], [0.13, 0.47, 15.29], [8.872, 4.525, 23.694], [3.593, 5.421, 19.498], [5.394, 8.05, 21.147], [7.113, 6.706, 24.925], [8.916, 6.686, 16.308], [7.015, 1.071, 22.42], [5.361, 1.559, 24.371], [1.52, 4.693, 15.414], [5.367, 9.737, 19.854], [6.536, 5.779, 17.552], [8.63, 4.164, 19.424], [0.124, 3.814, 17.89], [3.604, 0.224, 24.204], [7.105, 0.223, 24.215], [5.36, 7.96, 24.79], [3.665, 9.031, 21.545], [3.619, 3.647, 22.119], [8.814, 9.618, 15.587], [2.073, 1.934, 20.458], [3.615, 9.146, 25.507], [0.624, 6.335, 17.749], [8.863, 1.555, 24.387], [-0.049, 0.216, 20.459], [1.635, 2.591, 18.617], [3.699, 0.373, 20.369], [3.623, 5.518, 23.187], [5.234, 4.334, 19.677], [1.862, 1.559, 24.369], [7.13, 6.322, 21.214], [1.852, 7.052, 22.99], [6.911, 5.28, 19.471], [3.556, 1.087, 22.374], [8.864, 6.862, 19.202], [5.362, 1.662, 20.648], [1.886, 2.616, 22.54], [5.374, 4.532, 23.684], [7.437, 1.541, 18.587], [0.102, 0.221, 24.214], [5.354, 7.051, 22.984], [3.613, 6.704, 24.928], [0.579, 6.717, 13.478], [0.109, 9.141, 25.515], [7.86, 6.801, 13.79], [7.03, 0.451, 20.389], [7.102, 9.144, 25.516], [6.905, 8.572, 17.528], [1.872, 4.529, 23.686], [0.114, 6.7, 24.934], [7.128, 3.633, 22.086], [7.128, 5.516, 23.187], [0.097, 3.591, 22.094], [7.175, 8.987, 21.426], [2.09, 7.386, 15.617], [5.362, 9.624, 23.655], [3.347, 4.677, 15.845], [0.034, 8.851, 21.49], [-0.106, 5.342, 19.38], [8.828, 7.877, 21.003], [5.36, 2.602, 22.534], [1.859, 7.954, 24.796], [0.092, 6.229, 21.177], [1.828, 9.894, 20.049], [0.275, 1.017, 22.36], [8.866, 7.048, 22.989], [8.857, 9.618, 23.67], [1.927, 8.092, 21.188], [7.272, 5.719, 15.628], [2.577, 5.713, 12.71], [8.452, 2.866, 14.87], [5.43, 6.974, 15.622], [3.609, 5.927, 17.491], [8.815, 1.495, 20.854], [9.208, 1.173, 14.003], [1.45, 1.122, 16.822], [5.303, 6.965, 19.406], [2.896, 7.836, 13.336], [6.616, 3.97, 14.589], [0.549, 8.986, 17.376], [8.332, 3.94, 16.675], [3.615, 0.914, 18.254], [3.814, 8.524, 17.24], [1.924, 7.802, 17.52], [9.434, 4.65, 14.429], [7.649, 10.252, 14.265], [1.832, 3.175, 12.059], [2.31, 7.302, 19.364], [8.914, 9.579, 19.62], [0.799, 9.313, 14.387], [3.596, 6.358, 21.298], [0.682, 0.73, 12.327], [1.663, 1.71, 14.434], [9.375, 1.722, 16.401], [-0.128, 1.524, 18.842], [3.707, 10.366, 15.388], [9.207, 5.983, 13.014], [8.858, 2.553, 18.048], [4.376, 2.688, 15.27], [5.441, 7.502, 17.484], [10.294, 5.101, 16.255], [3.289, 1.292, 16.457], [4.286, 8.518, 14.809], [8.943, 8.273, 17.486]]}, "run_times": ["melt and quench of 2 cells with the learned potential PET-MAD, 64 runs (180 atoms): 2,268 to 5,567 s each on 4 vCPUs (AMD EPYC, Intel Xeon).", "r²SCAN relaxation, 128 runs (180 atoms): 93 to 1,139 s each on 16 vCPUs (AMD EPYC, Intel Xeon).", "HSE06 single point, 4 runs (180 atoms): 490 to 1,133 s each on 16 vCPUs (AMD EPYC, Intel Xeon)."]}